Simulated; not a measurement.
{"formula": "Mo2Ni5Pt5", "space_group": "C2/m", "property": "Bader charges", "method": {"name": "r²SCAN, with Bader's analysis of the density", "program": "our DFT code", "known_error": "In our tests on over 100 crystals, our DFT code's and VASP's mean charges of an element differed by 0.01 e in the median, and by about 0.3 e at most, in perchlorates, where our DFT code's match a calculation with all the electrons."}, "notes": ["Sites are numbered by element in the order of the structure's list, and are given only where an element's atoms differ by 0.05 e or more.", "A Bader charge is not an oxidation state: in a salt it's usually smaller, and in an alloy it also counts how the atoms share the space.", "Our own script averages the atoms' charges, and gives any maximum of the density on a bond between two like atoms of a non-metal or metalloid to those atoms.", "Electrons between the atoms, as in an electride, count as an atom's unless the density has a maximum there.", "The values leave out spin–orbit coupling."], "caution": "The crystal's structure or ground state is in some doubt; see the notes after the results.", "values": {"mean_charges_e": {"Mo": 1.12, "Ni": 0.14, "Pt": -0.59}, "charges_of_unlike_sites_e": {"Ni1": 0.24, "Ni2": 0.13, "Ni3": 0.11, "Pt1": -0.72, "Pt2": -0.55, "Pt3": -0.58}, "mean_basin_volumes_Å3": {"Mo": 12.2, "Ni": 10.7, "Pt": 16.5}}, "structure": {"cell": {"a": 11.204, "b": 3.729, "c": 8.505, "beta": 115.48}, "sites": [["Mo", "4i", 0.0867, 0, 0.7504], ["Ni", "2a", 0, 0, 0], ["Ni", "4i", 0.1664, 0, 0.5048], ["Ni", "4i", 0.2609, 0, 0.2616], ["Pt", "2d", 0, 0.5, 0.5], ["Pt", "4i", 0.3362, 0, 0.0014], ["Pt", "4i", 0.4106, 0, 0.7436]], "relaxed_in": "r²SCAN", "starting_structure": "a calculated one from the Alexandria database"}, "ground_state": {"method": "r²SCAN", "program": "our DFT code", "energy_above_hull_meV_per_atom": 75, "magnetic_order": "antiferromagnetic", "kind_of_order_is_decided_in_this_method": false}, "notes_on_the_results": {"notes": ["The remaining notes are on the crystal's structure and ground state.", "The magnetic order is undecided, since the lowest states are too close to rank with confidence. DFT often gives a metal weak moments that the real one lacks, so this one's may not be real."]}, "run_times": {"this_property": ["Our DFT code, r²SCAN single point with Bader charges (24 atoms, 320 k-points, spin-polarised): 2.5 min on 16 vCPUs (AMD EPYC)."]}}